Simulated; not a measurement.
{"formula": "RbSb", "space_group": "P2_1/c", "property": "spin–orbit splittings at the band edges", "method": {"name": "r²SCAN with spin–orbit coupling", "program": "dft", "known_error": "In our tests on 11 semiconductors with no atom heavier than tellurium, r²SCAN's split-off energies were typically 5% under the measured ones (in Carrier and Wei, arXiv:cond-mat/0403409), while its gaps are usually too narrow, and its spin splittings have had only one test against measurement (Sakano et al., arXiv:1205.3005)."}, "notes": ["The bands, and so the gap, were made self-consistent with spin–orbit coupling, with no atom moved.", "The crystal has an inversion, which with time reversal keeps every level twofold, so no band's spins are split.", "Coordinates of k are in the reciprocal axes of the conventional cell.", "The remaining notes are on the crystal's structure and ground state.", "Without spin–orbit coupling, a narrow gap in r²SCAN+rVV10 of a compound of Sb, Te, Hg or Tl can be too wide as well as too narrow."], "values": {"r²SCAN_gap_without_the_coupling_eV": 0.92, "r²SCAN_gap_with_the_coupling_eV": 0.88, "valence_top_at": "near k = (0.12, 0, −0.46)", "conduction_bottom_at": "near k = (0.23, 0, 0.02)", "valence_spin_splitting_meV": 0, "valence_spin_splitting_coefficient_α_eV_Å": 0, "conduction_spin_splitting_meV": 0, "conduction_spin_splitting_coefficient_α_eV_Å": 0}, "measured": ["Measured on RbSb (phase not stated): band gap 0.88 eV.", "Measured on RbSb (P212121): band gap 0.88 eV."], "structure": {"cell": {"a": 7.355, "b": 7.141, "c": 13.813, "beta": 114.13}, "sites": [["Rb", "4e", 0.2153, 0.0953, 0.3337], ["Rb", "4e", 0.2416, 0.6713, 0.5298], ["Sb", "4e", 0.3279, 0.172, 0.6282], ["Sb", "4e", 0.3279, 0.5948, 0.2843]], "relaxed_in": "r²SCAN+rVV10", "starting_structure": "a measured one from the Crystallography Open Database"}, "ground_state": {"method": "r²SCAN+rVV10", "program": "dft", "energy_above_hull_meV_per_atom": 0, "magnetic_order": "none"}, "notes_on_the_results": {"notes": ["Without the coupling, neither edge is a threefold level that lies clear of the other bands, so no split-off energy is given."]}, "run_times": {"this_property": ["r²SCAN single point, 2 runs (16 atoms): 16 s (18 k-points) and 23 s (60 k-points) on 4 vCPUs (Intel Xeon).", "r²SCAN single point with band energies, 3 runs (16 atoms, 36 k-points): from 26 s (bands at 10 k-points) to 58 s (bands at 94 k-points) on 4 vCPUs (Intel Xeon), summing to 2.0 min.", "r²SCAN+SOC single point with band energies (16 atoms, 24 k-points, with a search for the band edges over many further k-points): 35 s on 16 vCPUs (AMD EPYC).", "Together these used 20 vCPU-minutes."]}}